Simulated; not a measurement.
{"formula": "Zn5SeS4", "space_group": "I-4m2", "property": "point defect", "of": {"defect": "Se vacancy"}, "method": {"name": "HSE06 supercell at one k-point, with the atoms held where r²SCAN left them after a search in PBEsol, and corrected for its size", "program": "VASP 6.6.1, with our DFT code for the band gap and the permittivities, and pydefect 0.10.1 for the correction", "known_error": "Seven anion vacancies' levels were 0.5 eV from measured ones on average."}, "notes": ["The remaining notes are on the crystal's structure and ground state.", "The gap in r²SCAN is typically 20 to 30% too narrow, by our tests."], "caution": "Some of these results are doubtful; see the notes after them.", "values": {"host_band_gap_eV": 3.05, "stable_charges": [2, 0, -1, -2], "transition_levels": [{"charges": "+2/0", "above_valence_band_eV": 1.48, "below_conduction_band_eV": 1.57}, {"charges": "0/-1", "above_valence_band_eV": 2.55, "below_conduction_band_eV": 0.5}, {"charges": "-1/-2", "above_valence_band_eV": 2.7, "below_conduction_band_eV": 0.35}]}, "structure": {"cell": {"a": 3.851, "c": 27.201}, "sites": [["Zn", "2a", 0, 0, 0], ["Zn", "4e", 0, 0, 0.1957], ["Zn", "4e", 0, 0, 0.4022], ["Se", "2c", 0, 0.5, 0.25], ["S", "4f", 0, 0.5, 0.0489], ["S", "4f", 0, 0.5, 0.6468]], "relaxed_in": "r²SCAN", "starting_structure": "a calculated one from the Materials Project"}, "ground_state": {"method": "r²SCAN", "program": "our DFT code", "energy_above_hull_meV_per_atom": 6, "magnetic_order": "none"}, "notes_on_the_results": {"notes": ["Charges from +2 to −2 were calculated, in a supercell of 90 atoms whose images lie 11.6 Å apart. There, at one mean-value k-point, away from Γ, VASP relaxed 13 defect structures with PBEsol, and then, with r²SCAN, the best at each charge that the defect held. A relaxation stops, often at its first step in the second functional, once it is predicted to gain under 4 meV more in the first or 8 meV in the second, and that gain is counted. One that runs out of steps may have up to 50 meV left. The size correction (after Kumagai and Oba) uses a static permittivity of 8.7.", "VASP then ran HSE06 on five of the defect's structures and on the perfect cell, with the atoms held. Those are the states that were stable in r²SCAN or might become so, and the hybrid hasn't tested any other charge. The valence-band top is the perfect cell's highest level, moved by r²SCAN's step from its k-point to the true top, and the gap of 3.0 eV is HSE06's by our DFT code.", "As the Fermi level rises through the gap, the defect's charge goes from +2 to 0, then −1, then −2. (+2/0) lies 1.48 eV above the valence-band top and 1.57 eV below the conduction-band bottom. It takes more than one electron at once (negative U), and there the charge +1 lies 0.36 eV higher. (0/−1) lies 2.55 eV above the valence-band top and 0.50 eV below the conduction-band bottom. (−1/−2) lies 2.70 eV above the valence-band top and 0.35 eV below the conduction-band bottom.", "Counting from the valence-band top, the study from r²SCAN's energies, in the same gap, has (+2/0) at 1.45 eV; (0/−1) at 2.44 eV; (−1/−2) at 2.55 eV.", "At a charge of +2, its 4 nearest Zn (at first 2.43 Å away) move about 0.5 Å outwards. At a charge of 0, its 4 nearest Zn (at first 2.43 Å away) move by up to 0.1 Å outwards and 0.6 Å inwards. At a charge of −1, with one unpaired electron and 60% of the atoms' spin on four Zn, its 4 nearest Zn (at first 2.43 Å away) move about 0.5 Å inwards. At a charge of −2, its 4 nearest Zn (at first 2.43 Å away) move about 0.5 Å inwards.", "The charge −1 is stable by only 0.08 eV, which is within this method's error, so it may not be stable at all. HSE06 often makes so wide a gap too narrow, by a few tenths of an eV or, in the widest, by over 2 eV, so levels may lie further from one edge or both than is given, and one just inside the true gap may be missed."]}, "run_times": {"this_property": ["Our DFT code, r²SCAN single point (10 atoms, 49 k-points): 9 s on 4 vCPUs (AMD EPYC).", "Our DFT code, HSE06 single point (10 atoms, 49 k-points): 41 s on 16 vCPUs (AMD EPYC).", "Our DFT code, r²SCAN single point with band energies (10 atoms, 144 k-points, bands at 4 k-points): 14 s on 4 vCPUs (AMD EPYC).", "Our DFT code, r²SCAN DFPT Γ-point phonons, permittivity and Born charges with their ground state (10 atoms, 81 k-points, further k-points of its own for the field's response): 33 s on 16 vCPUs (AMD EPYC).", "pydefect, finite-size charge corrections, 18 runs: 2 to 4 s each on 4 vCPUs, summing to 47 s.", "Its runs, timed or not, include those on the perfect crystal, and the semilocal search for the defect's structures."]}}